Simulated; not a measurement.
{"material": "amorphous Zn₄₇Sn₃₇Ga₁₆ oxide", "family": "amorphous oxide semiconductors", "design": {"base": "Zn", "second": "Sn", "second_percent": 37, "third": "Ga", "third_percent": 16, "fourth": null, "fourth_percent": 0}, "nominal_atomic_percent": {"Ga": 6.53, "O": 59.18, "Sn": 15.1, "Zn": 19.18}, "method": "The learned potential PET-MAD-S 1.6 cooled 6 melts of about 99 atoms (starting temperature 3200 to 3700 K) at 70 to 81 K/ps, with its pressure corrected to DFT's, to 45% of their starting temperature, and then to 300 K in a few ps. r²SCAN+rVV10 then relaxed each glass's atoms and volume at 0 K. Springs kept the hot anions from pairing. So fast a quench leaves more disorder than a real glass has, and the composition may really crystallise or unmix. VASP then calculated the cells in r²SCAN+rVV10 at one k-point, without spin. A cell counts as relaxed if no force is over 0.15 eV/Å. A learned potential proposes how the ions follow a strain or a field, and directions in which it slides are pinned. That can leave one cell's modulus a fifth too high. The moduli are Voigt's averages, an upper bound. Neighbours are counted within 1.32 times the cation's usual distance to its three nearest anions, and their means are over the cations. The mean bond length averages each kind of bond's median. The formation energy is from the elements' crystals and molecules, whose runs had their own cutoff and k-meshes, with no correction. The electrons' responses are plain r²SCAN's. ε∞ is from our DFT code, by perturbation theory on a 3×3×3 mesh, with the cells as VASP had relaxed them. The ions' part of κ is VASP's, with Born charges from a finite field at one k-point. The spectrum is VASP's, of independent electrons on a 3×3×3 mesh, with the empty bands raised by HSE06's shift. Tauc's line is fitted where α is 30,000 to 200,000 per cm, and no gap is given where it ends well below the cells' lowest transitions. The index is at 633 nm, from our DFT code's ε∞, with that spectrum's dispersion.", "check_against_measurements": {"summary": "Against measurements on dense films and bulk glasses of oxides and oxynitrides, this method's mean error, and its root-mean-square error in a change, were: density 1% low and 5% (45 cases); Young's modulus 18% low and 21% (29 cases); index 1% high and 3% (34 cases); dielectric constant κ 3% low and 37% (76 cases); Tauc gap 13% low and 23% (31 cases, and 1 with no value). Over amorphous materials of all sorts, they were 1% high and 2% for 50 bond lengths, and 1% high and 13% for 53 coordination numbers. No formation energy or thermal conductivity was compared. Those cases had ε∞ from VASP's finite field at one k-point, so the index and κ with our DFT code's ε∞ haven't been compared with measurements.", "properties": {"density": {"bar": "met", "least_change_taken_as_resolved": "12%"}, "Young's modulus": {"bar": "missed, with an error in a change of 21% (23% among films), against a bar of 11% and 64% for predicting no change", "least_change_taken_as_resolved": "26%"}, "refractive index": {"bar": "missed, with an error in a change of 4.1% among films, against a bar of 3.5% and 19% for predicting no change", "least_change_taken_as_resolved": "7%"}, "dielectric constant κ": {"bar": "missed, with an error in a change of 37% (45% among films), against a bar of 15% and 90% for predicting no change", "least_change_taken_as_resolved": "57%"}, "mean bond length": {"bar": "missed, with an error in a change of 2.7% among films, against a bar of 2% and 22% for predicting no change", "least_change_taken_as_resolved": "4%"}, "mean coordination number": {"bar": "missed, with an error in a change of 13% (15% among films), against a bar of 10% and 69% for predicting no change", "least_change_taken_as_resolved": "17%"}}}, "density_g_per_cm3": {"mean": 6.066, "standard_error": 0.035, "cells": 6}, "youngs_modulus_gpa": {"mean": 113.234, "standard_error": 3.151, "cells": 6}, "refractive_index": {"mean": 2.096, "standard_error": 0.011, "cells": 4}, "static_dielectric_constant": {"mean": 14.426, "standard_error": 0.587, "cells": 4}, "mean_coordination": {"mean": 4.988, "standard_error": 0.041, "cells": 6}, "mean_bond_length_angstrom": {"mean": 2.011, "standard_error": 0.004, "cells": 6}, "formation_energy_ev_per_atom": {"mean": -1.733, "standard_error": 0.007, "cells": 6}, "reuss_lower_bound_on_youngs_modulus_gpa": 104.838, "neighbours": {"Ga": {"O": {"number": 4.632, "median_distance_angstrom": 1.896}}, "O": {"Ga": {"number": 0.501, "median_distance_angstrom": 1.896}, "Sn": {"number": 1.467, "median_distance_angstrom": 2.057}, "Zn": {"number": 1.47, "median_distance_angstrom": 2.004}}, "Sn": {"O": {"number": 5.722, "median_distance_angstrom": 2.057}}, "Zn": {"O": {"number": 4.526, "median_distance_angstrom": 2.004}}}, "notes_on_the_results": {"remarks": ["HSE06's highest filled and lowest empty levels at Γ, which may be a defect's, lie 2.28, 2.55, 2.62, 2.34 eV apart in the cells. It puts the six levels on each side of the gap 1.22 eV further apart, on average, than r²SCAN does.", "No Tauc gap is given, since the fitted line ends below the cells' lowest transitions.", "The cells' own indices are 2.105, 2.075, 2.082, 2.122, and those cells' mean density is 6.076 g/cm³."]}, "run_times": ["r²SCAN response to a field in our DFT code, 4 runs (98 to 103 atoms): 28 to 36 s each on one H100."]}